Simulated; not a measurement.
{"formula": "NiCo2O6", "space_group": "Cmce", "property": "magnetic ordering temperature, exchange couplings and magnons", "method": {"name": "r²SCAN+U+rVV10 (U = 2.4 eV on Ni and 2.3 eV on Co) fit to collinear orders' energies, with a classical Monte Carlo", "program": "The DFT code and UppASD 6.0.2", "known_error": "On oxides and fluorides with a U it was mostly too low, and came within a quarter of the measured ordering temperature for 7 of 9 in our first test but only 1 of 11 in a second, where it gave 0.1 to 2 times the measured one, and it was far too high for a ferromagnetic iodide."}, "notes": ["The couplings are from the energies of collinear orders, with the relaxed crystal held. 20 runs were made, in cells of up to 36 atoms. The k-meshes have 24 to 48 points.", "The magnons are from linear spin-wave theory without anisotropy.", "The Curie–Weiss temperature is much rougher than an ordering temperature, and can have the wrong sign where couplings compete.", "A coupling's neighbours are the number of such pairs that an atom of its first site has, on average.", "With the same couplings, quantum spins S would have mean-field and Curie–Weiss temperatures (S + 1)/S times as large as these classical ones.", "With a U the couplings and magnons may still be too strong. Classical spins order too low, which can hide that in the temperature.", "The remaining notes are on the crystal's structure and ground state.", "In our tests on oxides, the gap in r²SCAN with a U missed measured ones by 0.5 eV on average, and was about as often too wide as too narrow.", "r²SCAN+U+rVV10 can choose the wrong magnetic order, or give one to a crystal that really has none."], "values": {"neel_temperature_K": 19, "mean_field_temperature_K": 65, "curie_weiss_temperature_K": -82, "model_keeps_the_order": true, "magnon_bandwidth_meV": 32, "fastest_magnon_speed_km_per_s": 9.0, "slowest_magnon_speed_km_per_s": 2.5, "mean_spins_with_what_they_induce_μB": {"Co": 1.0}, "chief_couplings": [{"pair": "Co–Co", "distance_Å": 2.79, "neighbours": 1, "spins": "opposed", "J_meV": -7.69}, {"pair": "Co–Co", "distance_Å": 2.79, "neighbours": 2, "spins": "opposed", "J_meV": -6.55}, {"pair": "Co–Co", "distance_Å": 4.63, "neighbours": 2, "spins": "opposed", "J_meV": -0.07}, {"pair": "Co–Co", "distance_Å": 4.83, "neighbours": 2, "spins": "parallel", "J_meV": -0.37}, {"pair": "Co–Co", "distance_Å": 4.84, "neighbours": 4, "spins": "parallel", "J_meV": -0.39}, {"pair": "Co–Co", "distance_Å": 5.03, "neighbours": 4, "spins": "parallel", "J_meV": 0.01}, {"pair": "Co–Co", "distance_Å": 5.58, "neighbours": 2, "spins": "opposed", "J_meV": 0.9}, {"pair": "Co–Co", "distance_Å": 5.75, "neighbours": 4, "spins": "opposed", "J_meV": 0.03}, {"pair": "Co–Co", "distance_Å": 6.09, "neighbours": 4, "spins": "parallel", "J_meV": 0.04}, {"pair": "Co–Co", "distance_Å": 6.69, "neighbours": 4, "spins": "opposed", "J_meV": 0.0}]}, "structure": {"cell": {"a": 8.4, "b": 4.828, "c": 8.818}, "sites": [["Ni", "4a", 0, 0, 0], ["Co", "8d", 0.3334, 0, 0], ["O", "8f", 0, 0.1674, 0.3944], ["O", "16g", 0.166, 0.1657, 0.1057]], "relaxed_in": "r²SCAN+U+rVV10 (U = 2.4 eV on Ni and 2.3 eV on Co)", "starting_structure": "a calculated one from the Materials Project"}, "ground_state": {"method": "r²SCAN+U+rVV10", "program": "dft", "energy_above_hull_meV_per_atom": 188, "magnetic_order": "antiferromagnetic"}, "notes_on_the_results": {"notes": ["They are fitted to E = −Σ J e·e over pairs of unit vectors, so a positive J favours parallel spins. There are 10 couplings, out to 6.7 Å, which take in those of longer bonds. The fit has no separate term for one bond within that reach, at 5.60 Å, so its coupling is either missing or taken in by others. The fit misses the energies by 0.00 meV per spin, where those energies span 19 meV per spin.", "All of one atom's couplings add up to: Co +16.9 meV. In such a sum each counts as positive where it favours this order. In the model, parallel spins lie 19 meV per spin above this order, with the structure held.", "In the model this order is stable against every small turn, so no spiral, canting or other order lies lower."]}, "run_times": {"this_property": ["r²SCAN+U+rVV10 single point, 4 runs (18 atoms, 48 k-points, spin-polarised): 18 to 25 s each on 4 vCPUs (AMD EPYC), summing to 86 s.", "r²SCAN+U+rVV10 single point, 16 runs (36 atoms, 24 k-points, spin-polarised): 12 to 23 s each on 16 vCPUs (AMD EPYC), summing to 4.5 min.", "UppASD, classical Heisenberg Monte Carlo temperature scan with the model's ground state and spin waves (4 spins and 58 couplings per cell, supercells of some thousands of spins): 40 s on 16 vCPUs (AMD EPYC).", "Together these used 88 vCPU-minutes."]}}